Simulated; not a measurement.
{"material": "amorphous Zr₇₀Al₁₂Nb₁₀Si₈ oxide", "family": "optical oxide films and glasses", "design": {"base": "Zr", "second": "Nb", "second_percent": 10, "third": "Al", "third_percent": 12, "fourth": "Si", "fourth_percent": 8}, "nominal_atomic_percent": {"Al": 4.01, "Nb": 3.34, "O": 66.56, "Si": 2.68, "Zr": 23.41}, "method": "One cell of this glass, which learned potentials quenched from the melt and DFT then relaxed. One cell's values scatter about the glass's. Springs kept the hot anions from pairing. So fast a quench leaves more disorder than a real glass has, and the composition may really crystallise or unmix. VASP then calculated the cells in r²SCAN+rVV10 at one k-point, without spin. A cell counts as relaxed if no force is over 0.15 eV/Å. A learned potential proposes how the ions follow a strain or a field, and directions in which it slides are pinned. That can leave one cell's modulus a fifth too high. The moduli are Voigt's averages, an upper bound. Neighbours are counted within 1.32 times the cation's usual distance to its three nearest anions, and their means are over the cations. The mean bond length averages each kind of bond's median. The formation energy is from the elements' crystals and molecules, whose runs had their own cutoff and k-meshes, with no correction. The electrons' responses are plain r²SCAN's. The spectrum is of independent electrons on a finer mesh, with the empty bands raised by HSE06's shift. Tauc's line is fitted where α is 30,000 to 200,000 per cm, and no gap is given where it ends well below the cells' lowest transitions. The index is at 633 nm, from ε∞ in a finite field, with that spectrum's dispersion.", "check_against_measurements": {"summary": "Against measurements on dense films and bulk glasses of oxides and oxynitrides, this method's mean error, and its root-mean-square error in a change, were: density 1% low and 5% (45 cases); Young's modulus 18% low and 21% (29 cases); index 1% high and 3% (34 cases); dielectric constant κ 3% low and 37% (76 cases); Tauc gap 13% low and 23% (31 cases, and 1 with no value). Over amorphous materials of all sorts, they were 1% high and 2% for 50 bond lengths, and 1% high and 13% for 53 coordination numbers. No formation energy or thermal conductivity was compared.", "properties": {"density": {"bar": "met", "least_change_taken_as_resolved": "12%"}, "Young's modulus": {"bar": "missed, with an error in a change of 21% (23% among films), against a bar of 11% and 64% for predicting no change", "least_change_taken_as_resolved": "26%"}, "refractive index": {"bar": "missed, with an error in a change of 4.1% among films, against a bar of 3.5% and 19% for predicting no change", "least_change_taken_as_resolved": "7%"}, "dielectric constant κ": {"bar": "missed, with an error in a change of 37% (45% among films), against a bar of 15% and 90% for predicting no change", "least_change_taken_as_resolved": "57%"}, "Tauc gap": {"bar": "missed, with an error in a change of 23%, against a bar of 9% and 39% for predicting no change", "least_change_taken_as_resolved": "26%"}, "mean bond length": {"bar": "missed, with an error in a change of 2.7% among films, against a bar of 2% and 22% for predicting no change", "least_change_taken_as_resolved": "4%"}, "mean coordination number": {"bar": "missed, with an error in a change of 13% (15% among films), against a bar of 10% and 69% for predicting no change", "least_change_taken_as_resolved": "17%"}}}, "known_limit": "In the comparison with measurements, five of nine films with much La or Zr had a calculated κ of 1.6 to 1.8 times the measured one, though two of LaLuO₃ had a third too little. So a rise in κ that comes from adding either may not be real.", "atoms_in_the_cell": {"Al": 3, "Nb": 3, "O": 64, "Si": 3, "Zr": 23}, "density_g_per_cm3": 5.106, "youngs_modulus_gpa": 114.575, "mean_coordination": 6.031, "mean_bond_length_angstrom": 2.071, "formation_energy_ev_per_atom": -3.444, "static_dielectric_constant": 23.509, "refractive_index": 2.137, "tauc_gap_ev": 4.543, "bulk_modulus_gpa": 83.08, "shear_modulus_gpa": 45.103, "electronic_dielectric_constant": 4.408, "hse06_gap_between_levels_at_gamma_ev": 4.755, "failures": [], "structure_from_the_learned_potential": {"cubic_cell_side_angstrom": 10.58, "positions_angstrom": {"Al": [[6.651, 10.165, 0.99], [0.391, 5.61, 10.577], [6.691, 2.403, 1.024]], "Nb": [[2.791, 8.134, 10.32], [4.992, 5.612, 6.117], [8.204, 7.934, 4.371]], "O": [[3.582, 8.83, 5.79], [6.137, 6.875, 6.974], [1.54, 5.609, 1.412], [5.534, 0.412, 10.433], [6.331, 8.255, 4.552], [1.419, 6.869, 9.741], [9.172, 8.001, 2.748], [6.581, 1.08, 5.161], [1.248, 9.577, 6.57], [9.65, 2.178, 2.523], [0.112, 4.899, 8.932], [6.589, 8.559, 1.61], [5.76, 1.869, 7.781], [8.533, 6.406, 8.164], [2.991, 0.659, 1.602], [1.029, 8.74, 3.77], [7.956, 2.185, 10.38], [3.128, 1.298, 8.507], [1.64, 1.885, 6.368], [5.348, 5.751, 4.236], [3.11, 6.146, 6.068], [2.402, 2.895, 0.45], [10.069, 0.893, 5.335], [1.502, 8.494, 1.254], [9.959, 4.07, 0.714], [10.284, 10.061, 8.652], [0.969, 6.897, 7.1], [8.234, 2.97, 4.81], [5.235, 9.773, 7.534], [9.838, 6.802, 0.679], [2.846, 3.696, 2.913], [6.519, 7.185, 9.575], [4.044, 8.314, 1.105], [0.871, 2.841, 4.099], [9.086, 3.723, 7.339], [8.389, 9.824, 4.646], [0.405, 0.677, 0.946], [8.303, 6.071, 5.228], [6.983, 0.924, 2.106], [2.773, 9.921, 9.77], [4.622, 9.766, 3.361], [8.238, 0.874, 7.514], [3.319, 7.885, 8.398], [7.905, 10.01, 10.316], [5.135, 3.148, 0.398], [2.429, 3.8, 8.117], [6.301, 4.162, 5.853], [7.232, 6.494, 2.844], [1.03, 6.21, 4.248], [0.61, 4.454, 6.16], [4.632, 4.853, 7.886], [9.348, 4.916, 3.114], [1.769, 0.625, 3.789], [3.626, 5.705, 9.997], [9.603, 7.98, 5.855], [7.568, 5.188, 0.183], [7.743, 8.9, 7.737], [3.724, 3.822, 5.535], [3.24, 7.513, 3.461], [6.909, 4.015, 8.599], [3.879, 0.785, 6.033], [5.059, 5.752, 1.471], [7.487, 3.504, 2.214], [10.207, 2.293, 9.198]], "Si": [[7.236, 7.39, 8.097], [0.968, 1.446, 4.956], [9.186, 3.689, 2.111]], "Zr": [[9.632, 0.616, 10.123], [3.368, 4.619, 1.245], [6.66, 0.062, 8.551], [5.162, 7.43, 2.806], [2.483, 5.884, 8.191], [8.21, 1.166, 3.907], [3.914, 2.532, 7.065], [5.69, 5.153, 9.776], [3.662, 1.342, 10.446], [1.401, 1.975, 2.103], [3.084, 9.912, 7.565], [7.327, 4.749, 4.031], [1.855, 7.85, 5.419], [8.739, 3.923, 9.458], [9.691, 9.858, 6.793], [2.692, 9.473, 2.732], [0.489, 7.163, 2.491], [9.838, 5.933, 6.699], [2.031, 4.469, 4.638], [5.231, 10.058, 5.236], [7.884, 7.034, 0.983], [7.391, 2.677, 6.741], [0.623, 3.103, 7.687]]}}, "structure_relaxed_by_dft": {"cubic_cell_side_angstrom": 10.506, "positions_angstrom": {"Al": [[6.541, 10.06, 1.03], [0.435, 5.603, 0.037], [6.612, 2.356, 0.971]], "Nb": [[2.794, 8.101, 10.2], [5.001, 5.688, 6.05], [7.991, 7.843, 4.32]], "O": [[3.576, 8.843, 5.666], [6.19, 6.854, 6.985], [1.561, 5.602, 1.453], [5.496, 0.422, 10.365], [6.046, 7.92, 4.623], [1.4, 6.877, 9.667], [9.077, 8.007, 2.785], [6.448, 1.314, 5.146], [1.232, 9.488, 6.551], [9.569, 2.144, 2.464], [0.286, 4.824, 8.937], [6.543, 8.478, 1.697], [5.807, 1.863, 7.808], [8.601, 6.327, 8.073], [3.026, 0.704, 1.6], [1.014, 8.744, 3.758], [7.896, 2.16, 10.274], [3.095, 1.344, 8.367], [1.317, 1.638, 6.384], [5.211, 5.521, 4.12], [3.091, 6.143, 5.99], [2.345, 2.887, 0.398], [9.86, 0.64, 5.03], [1.538, 8.477, 1.254], [9.927, 4.055, 0.721], [10.247, 9.94, 8.698], [0.885, 6.911, 7.036], [8.254, 2.987, 4.8], [5.28, 9.707, 7.455], [9.801, 6.787, 0.713], [2.802, 3.635, 2.861], [6.583, 7.152, 9.55], [4.062, 8.246, 1.051], [0.803, 2.832, 4.126], [9.154, 3.703, 7.292], [7.686, 9.751, 4.581], [0.466, 0.608, 0.993], [8.157, 6.001, 5.191], [6.876, 0.924, 2.091], [2.786, 9.902, 9.665], [4.648, 9.68, 3.305], [8.253, 0.871, 7.436], [3.29, 7.83, 8.284], [7.845, 9.898, 10.326], [5.083, 3.132, 0.339], [2.563, 3.742, 8.062], [6.231, 4.152, 5.856], [7.153, 6.435, 2.859], [0.844, 6.195, 4.337], [0.811, 4.43, 6.239], [4.644, 4.909, 7.777], [9.248, 4.898, 3.084], [1.77, 0.653, 3.756], [3.577, 5.653, 9.892], [9.4, 8.011, 5.715], [7.56, 5.14, 0.2], [7.803, 8.848, 7.762], [3.647, 3.789, 5.478], [3.112, 7.396, 3.391], [6.924, 4.022, 8.511], [3.903, 0.814, 5.976], [5.07, 5.683, 1.39], [7.407, 3.445, 2.189], [10.177, 2.25, 9.219]], "Si": [[7.315, 7.325, 8.076], [0.816, 1.369, 4.877], [9.108, 3.666, 2.086]], "Zr": [[9.584, 0.581, 10.15], [3.364, 4.567, 1.193], [6.666, 0.065, 8.523], [5.062, 7.318, 2.773], [2.392, 5.835, 8.09], [8.071, 1.183, 3.878], [4.044, 2.56, 6.988], [5.679, 5.142, 9.682], [3.617, 1.347, 10.321], [1.39, 2.0, 2.102], [3.095, 9.906, 7.438], [7.21, 4.657, 3.984], [1.85, 7.835, 5.385], [8.751, 3.907, 9.394], [9.639, 9.775, 6.849], [2.687, 9.472, 2.719], [0.504, 7.172, 2.507], [9.806, 5.836, 6.494], [2.017, 4.48, 4.571], [5.352, 9.976, 5.155], [7.848, 6.998, 0.996], [7.403, 2.703, 6.715], [0.751, 3.011, 7.746]]}}, "run_times": ["melt and quench on the learned potential PET-MAD-S 1.6 (with VASP's single points, to correct its pressure), 6 runs (96 to 102 atoms): 6,523 to 7,378 s each on 4 vCPUs (AMD EPYC).", "r²SCAN+rVV10 relaxation in VASP, 6 runs (96 to 102 atoms): 404 to 1,354 s each on 16 vCPUs (AMD EPYC).", "r²SCAN response to a field in VASP, 4 runs (96 to 102 atoms): 1,403 to 3,490 s each on 16 vCPUs (AMD EPYC).", "r²SCAN+rVV10 force constants in VASP, 4 runs (96 to 102 atoms): 505 to 749 s each on 16 vCPUs (AMD EPYC).", "r²SCAN+rVV10 elastic constants in VASP, 6 runs (96 to 102 atoms): 767 to 1,900 s each on 16 vCPUs (AMD EPYC).", "HSE06 levels in VASP, 4 runs (96 to 102 atoms): 165 to 332 s each on 16 vCPUs (AMD EPYC, Intel Xeon).", "r²SCAN optical spectrum in VASP, 4 runs (96 to 102 atoms): 548 to 1,302 s each on 16 vCPUs (AMD EPYC, Intel Xeon)."]}